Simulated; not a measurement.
{"formula": "EuPt2Si2", "space_group": "I4/mmm", "property": "electric field gradients and quadrupole couplings", "method": {"name": "r²SCAN", "program": "dft", "known_error": "These runs use the DFT code's usual PAW data, as the ground state did."}, "notes": ["The gradients are for atoms at rest. Vzz is the tensor's principal value of largest size. A coupling is the size of eQVzz/h, for the isotope's tabulated quadrupole moment Q (Stone, IAEA, INDC(NDS)-0833, 2021).", "Spin–orbit coupling is left out, which can move the gradients at and beside Eu and Pt. In our tests it moved some heavy elements' by next to nothing, and Bi's in Bi₂Se₃ by over half.", "We haven't compared a gradient at Eu with measurement, so the known error doesn't cover it.", "We haven't compared a gradient at Pt with measurement, so the known error doesn't cover it.", "The gradients are those of the magnetic state, whose order, uneven filling of the orbitals or slight distortion can give a site a gradient or an asymmetry that the structure's symmetry forbids. Where it makes a site's atoms differ, the largest is given. An NQR line leaves out the hyperfine field of that order, which would split it.", "The remaining notes are on the crystal's structure and ground state.", "A real form can lie above another if it is made at high pressure or temperature. DFT can also misrank two forms, as r²SCAN puts rutile above anatase, and hcp Co above bcc.", "r²SCAN puts Eu's filled 4f levels too high, which narrows the gap of a compound of divalent Eu or closes it, and its volume can be 5% too small. It also binds trivalent Eu too weakly, by about 0.6 eV for each Eu atom beyond its usual error, in our test against measurement.", "r²SCAN can choose the wrong magnetic order in a metal."], "caution": "Some of these results are doubtful; see the notes after them.", "structure": {"cell": {"a": 4.228, "c": 9.959}, "sites": [["Eu", "2a", 0, 0, 0], ["Pt", "4d", 0, 0.5, 0.25], ["Si", "4e", 0, 0, 0.3768]], "relaxed_in": "r²SCAN", "starting_structure": "a calculated one from the Materials Project"}, "values": {"sites": {"Eu": {"Vzz_1e21_V_per_m2": -3.83, "asymmetry": 0.0, "isotope": "151Eu", "quadrupole_coupling_size_MHz": 83.6, "highest_NQR_line_MHz": 25.1}, "Pt": {"Vzz_1e21_V_per_m2": -4.42, "asymmetry": 0.0, "Vzz_axis": "along c"}, "Si": {"Vzz_1e21_V_per_m2": 1.23, "asymmetry": 0.0}}}, "ground_state": {"method": "r²SCAN", "program": "dft", "energy_above_hull_meV_per_atom": 73, "magnetic_order": "antiferromagnetic"}, "notes_on_the_results": {"notes": ["By Löwdin's projections in the DFT code, Pt's d orbitals hold 8.98 electrons, and dxy + dx²−y² − (dxz + dyz)/2 − dz² is 0.00, with z along the axis of Vzz. These counts move charge from anions to cations, so they compare only between sites with like neighbours, and to about 0.03 electron. A positive imbalance makes Vzz more positive, but uneven p orbitals, which aren't counted, often outweigh it.", "The gradient at Pt is what is left of large parts that cancel.", "At Eu and Si, a coarser mesh of k-points may change the gradient by up to a quarter, or by 0.04 × 10²¹ V/m² where it is small.", "The remaining notes are on the crystal's structure and ground state.", "The crystal lies 73 meV per atom above another structure of this formula, one built by analogy with a form of LaPt₂Si₂, in space group P4/nmm."]}, "run_times": {"this_property": ["r²SCAN single point with electric field gradients (10 atoms, 2,250 k-points, spin-polarised): 56 s on 16 vCPUs (Intel Xeon).", "r²SCAN single point with electric field gradients on a coarser k-mesh as a check (10 atoms, 1,024 k-points, spin-polarised): 75 s on 4 vCPUs (Intel Xeon).", "r²SCAN single point (10 atoms, 486 k-points, spin-polarised): 77 s on 4 vCPUs (AMD EPYC).", "Together these used 25 vCPU-minutes."]}}